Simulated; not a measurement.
{"formula": "Nd2S3", "space_group": "Pnma", "property": "lattice thermal conductivity", "of": {"temperature_K": 300}, "method": {"name": "the phonons' Boltzmann equation with three-phonon, four-phonon and isotope scattering, and wave-like tunnelling between branches, on forces from r²SCAN", "program": "Our DFT code, phono3py 4.13 and FourPhonon 1.3, with our own scripts for the force constants", "known_error": "In our test of r²SCAN near 300 K on 44 crystals that are bonded in three dimensions, it lay typically 13% above single crystals' measured values and 50% above polycrystals', and one in ten was off by a factor of 2."}, "notes": ["The conductivity is a mean over directions, for the perfect lattice as it is at 0 K, whether or not that survives to this temperature.", "The force constants were fitted to the forces in 70 randomly displaced supercells, with Born charges found by perturbation theory in our DFT code with r²SCAN.", "The strongest bonds set the cubic forces' share, which says little of a loosely held atom.", "The carriers' medians are weighted by the heat that each mode carries, and that of the free path needn't be the product of the other two. These medians follow whichever modes still carry the heat, so more scattering can raise them.", "The carriers' speed along a direction is only its part that way, and the figures that name no direction are of the mean.", "Branches are counted from the lowest at each wavevector.", "The phonons' mesh has 315 wavevectors, and a listed mode's share of the heat is that of all its equivalent wavevectors together. The modes nearest Γ also stand for the longer waves that the mesh misses, so their shares, and those of the lowest frequencies, depend on the mesh.", "Tunnelling between branches is in the conductivity, and is left out of the shares of the heat and of the medians.", "The 4f levels of Nd, which scatter phonons and hold heat in a real crystal, are left out.", "An element's sites are numbered in the order in which the structure lists them.", "Wavevectors q are in the reciprocal axes of the conventional cell.", "Our tests of these vibrations against measurement had no crystal with a partly filled 4f shell in the core.", "The remaining notes are on the crystal's structure and ground state.", "Nd is calculated as trivalent, with its 4f electrons held in the core, so their moment and levels are left out. Its PAW file is pslibrary's, regenerated with an added f projector that was set by agreement with VASP."], "caution": "The crystal's structure or ground state is in some doubt; see the notes after the results.", "structure": {"cell": {"a": 7.514, "b": 4.055, "c": 15.687}, "sites": [["Nd", "4c", 0.1444, 0.25, 0.2041], ["Nd", "4c", 0.2648, 0.25, 0.956], ["S", "4c", 0.0098, 0.25, 0.3911], ["S", "4c", 0.1466, 0.25, 0.7811], ["S", "4c", 0.374, 0.25, 0.5673]], "relaxed_in": "r²SCAN", "starting_structure": "a calculated one from the Materials Project"}, "values": {"conductivity_W_per_m_K": 2.7, "conductivity_by_axis_W_per_m_K": {"a": 2.4, "b": 3.8, "c": 1.8}, "isotopically_pure_conductivity_W_per_m_K": 2.7, "conductivity_in_100_nm_grains_W_per_m_K": 2.0, "conductivity_by_axis_within_one_100_nm_grain_W_per_m_K": {"a": 1.7, "b": 2.9, "c": 1.4}, "frequency_below_which_heat_is_carried_in_100_nm_grains_cm-1": {"50%": 63, "90%": 135}, "percent_of_heat_by_the_lowest_three_branches_in_100_nm_grains": 42, "lattice_thermal_diffusivity_mm2_per_s": 1.7, "isochoric_heat_capacity_MJ_per_m3_K": 1.61, "heat_carriers": {"median_free_path_nm": 25, "median_speed_km_per_s": 2.4, "median_lifetime_ps": 9.0, "percent_of_heat_capacity_that_carries_half_the_heat": 1.1}, "heat_carriers_along_the_best_direction": {"median_speed_km_per_s": 1.8, "median_lifetime_ps": 6.8, "percent_of_heat_capacity_that_carries_half_the_heat": 1.2}, "heat_carriers_along_the_worst_direction": {"median_speed_km_per_s": 1.9, "median_lifetime_ps": 11, "percent_of_heat_capacity_that_carries_half_the_heat": 0.33}, "frequency_below_which_heat_is_carried_cm-1": {"50%": 49, "90%": 125}, "percent_of_heat_by_frequency_cm-1": {"0 to 20": 9, "20 to 40": 26, "40 to 60": 25, "60 to 80": 12, "80 to 100": 9, "100 to 120": 7, "120 to 140": 5, "140 to 160": 2, "over 160": 5}, "percent_of_heat_by_branch": {"1": 17, "2": 20, "3": 16, "4": 6, "5": 8, "6": 1, "7 to 60": 33}, "modes_that_carry_the_most_heat": [{"branch": 3, "at": "q = (0, 1/15, 0)", "equivalent_wavevectors": 2, "frequency_cm-1": 29, "speed_km_per_s": 5.2, "lifetime_ps": 52, "percent_of_heat": 4.6}, {"branch": 3, "at": "q = (1/7, 1/15, 0)", "equivalent_wavevectors": 4, "frequency_cm-1": 42, "speed_km_per_s": 4.8, "lifetime_ps": 20, "percent_of_heat": 3.2}, {"branch": 5, "at": "q = (1/7, 1/15, 1/3)", "equivalent_wavevectors": 8, "frequency_cm-1": 54, "speed_km_per_s": 4.4, "lifetime_ps": 11, "percent_of_heat": 2.8}, {"branch": 5, "at": "q = (1/7, 0, 1/3)", "equivalent_wavevectors": 4, "frequency_cm-1": 46, "speed_km_per_s": 4.3, "lifetime_ps": 18, "percent_of_heat": 2.5}, {"branch": 3, "at": "q = (1/7, 0, 0)", "equivalent_wavevectors": 2, "frequency_cm-1": 29, "speed_km_per_s": 4.4, "lifetime_ps": 31, "percent_of_heat": 2.5}, {"branch": 2, "at": "q = (1/7, 1/15, 1/3)", "equivalent_wavevectors": 8, "frequency_cm-1": 31, "speed_km_per_s": 2.7, "lifetime_ps": 23, "percent_of_heat": 2.2}, {"branch": 1, "at": "q = (1/7, 1/15, 0)", "equivalent_wavevectors": 4, "frequency_cm-1": 22, "speed_km_per_s": 2.6, "lifetime_ps": 41, "percent_of_heat": 1.9}, {"branch": 2, "at": "q = (0, 1/15, 0)", "equivalent_wavevectors": 2, "frequency_cm-1": 16, "speed_km_per_s": 2.9, "lifetime_ps": 59, "percent_of_heat": 1.6}], "heat_capacity_weighted_anharmonic_linewidth_percent_of_frequency": 2.0, "cubic_forces_at_classical_thermal_displacements_percent_of_harmonic": 16, "four_phonon_percent_of_heat_carrying_phonons_scattering": 5, "tunnelling_percent_of_conductivity": 8}, "measured": ["Measured: thermal conductivity 2.26 W/(m K) (α, 300 K).", "Measured: thermal conductivity 2.26 W/(m K) (α, 300 K, approximate)."], "ground_state": {"method": "r²SCAN", "program": "our DFT code", "energy_above_hull_meV_per_atom": 0, "magnetic_order_without_4f_moments": "none"}, "notes_on_the_results": {"notes": ["The conductivity would be 4% higher without four-phonon scattering, and unchanged in the relaxation-time approximation.", "Our own correction for the longest sound waves, which phono3py's mesh samples poorly, gives 12% of the conductivity.", "The grains' walls are taken to scatter every phonon. The conductivity in grains includes 0.21 W/(m K) of tunnelling, which was calculated again with the walls' scattering added to the modes' widths. The values by axis within one grain include tunnelling.", "Tunnelling isn't calculated again for the mean values without four-phonon scattering and with one isotope of each element, but is held at 0.21 W/(m K).", "By the fitted force constants, the lowest optical mode at Γ is 48 cm⁻¹, moving the atoms mostly along a, with 87% of its kinetic energy on Nd (77% on Nd1) and 13% on S (10% on S2); and the lowest mode of the waves that double the cell, at q = (0, 0, 1/2), is 28 cm⁻¹, moving the atoms mostly along b, with 76% of its kinetic energy on Nd (40% on Nd2 and 37% on Nd1) and 24% on S. Under 40 cm⁻¹ the fit can be off by tens of cm⁻¹, and can hide a weak instability. A mode can be low because its atoms are heavy, so these shares needn't show which atom is held most loosely.", "A separate calculation of its harmonic spectrum, by frozen waves, found no imaginary mode at its own wavevectors.", "The remaining notes are on the crystal's structure and ground state.", "Learned potentials relaxed some other structures of this formula and put them higher, and DFT didn't calculate them, so one may still be lower.", "At its size, the gap in r²SCAN is typically 20 to 40% too narrow, by our tests, and can be under half the real one."]}, "run_times": {"this_property": ["Drawing of randomly displaced supercells: 2 s on 4 vCPUs (Intel Xeon).", "Our DFT code, r²SCAN single point, 74 runs: from 9 s (60 atoms, 4 k-points) to 53 s (100 atoms, 2×2×2 k-mesh) on 16 vCPUs (AMD EPYC), summing to 24 min.", "Our DFT code, r²SCAN DFPT permittivity and Born charges with their ground state (20 atoms, 60 k-points, 240-point k-mesh for the field's response in a reduced basis): 4.9 min on 16 vCPUs (AMD EPYC).", "phono3py and FourPhonon, phonon Boltzmann transport with three-phonon scattering and randomly sampled four-phonon processes, after a fit of force constants to given forces (20 atoms, 315 three-phonon q-points): 3.5 min on 16 vCPUs (Intel Xeon).", "Together these used 8.6 vCPU-hours."]}}